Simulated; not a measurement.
{"material": "Fm-3m TaN(100) on Pa-3 PdSb₂(100)", "family": "joints between two conductors", "design": {"substrate": "PdSb2", "film": "TaN Fm-3m", "fit": 1}, "method": "One abrupt interface between two stoichiometric slabs in vacuum, at 0 K, with the film strained to the substrate. Indices are on the axes of each space group's standard setting. Each crystal was relaxed beforehand in r²SCAN+rVV10 in VASP. The learned potential PET-MAD ranked its faces and endings, and with D3 chose the arrangement, and but for magnetic metals and some other magnets set the film's thinning and inner displacements and each slab's far face, which DFT holds as they are. r²SCAN+rVV10 in our DFT code (PAW, 480 eV, dipole correction) relaxed up to 6 Å on each side of the interface, and the same atoms of each slab alone, for up to three pairs of endings. The values are those of the pair with the highest work of separation less the cost of its two cuts, which is the potential's less what the bare slabs gain in DFT.", "check_against_measurements": {"summary": "The works were compared with published values for 30 pairs. The 6 pairs of solid elements, whose values rest on estimated surface energies, were 0.27 J/m² off (root mean square), but the 24 of a metal on a carbide, nitride or boride, mostly measured as liquid drops and then raised by 28% (the median by which the solid metals' calculated surface energies exceed their liquids' measured surface tensions), were 1.3 J/m² too high on average, and their differences hardly beat predicting none (1.15 against 1.26 J/m²). The work functions of 41 faces, nearly all of elements, were 0.31 eV off, and 0.11 eV too low on average. Works between other compounds, and the distance, are unchecked. About a fifth of the library was added after this comparison: most of its magnets, ordered alloys and semimetals, every crystal of over 24 atoms, and those with Pr, Nd or a noble gas.", "properties": {"work of separation": {"bar": "missed, with an error in a change of 1.18 J/m², against a bar of 0.45 and 1.44 for predicting no change", "least_change_taken_as_resolved": "1.45 J/m²"}, "contact potential": {"bar": "missed, with an error in a change of 0.41 eV, against a bar of 0.30 and 0.82 for predicting no change", "least_change_taken_as_resolved": "0.45 eV"}}}, "warnings": ["Nothing tests how far the two crystals would react in time, or whether this interface could be grown. Other faces, endings or oxygen contents can give very different values."], "substrate": {"formula": "PdSb2", "space_group": "Pa-3", "lattice_lengths_A": [6.495, 6.495, 6.495], "face": "(100)", "cells_in_the_ending": 1, "outer_planes_before_relaxing": "Sb₂, Pd₂ at 0.8 Å, Sb₂ at 1.6 Å", "on_the_relaxed_bare_face": "each element's outermost atom lies at a depth of 0.0 Å for Sb and 0.9 Å for Pd", "bare_work_function_eV": 4.64}, "film": {"formula": "TaN", "space_group": "Fm-3m", "lattice_lengths_A": [4.389, 4.389, 4.389], "face": "(100)", "cells_in_the_ending": 1, "outer_planes_before_relaxing": "TaN, TaN at 2.2 Å", "on_the_relaxed_bare_face": "each element's outermost atom lies at a depth of 0.0 Å for N and 0.4 Å for Ta", "note": "The lattice lengths are the unstrained crystal's, and the bare levels the strained film's.", "bare_work_function_eV": 3.14}, "fit": "9 cells of TaN(100) on 2 of PdSb₂(100), with [01-1] along [011], in 84.4 Å² and 156 atoms; the film is strained by −1.3% and −1.3% in the plane and +0.9% along its normal", "values": {"work_of_separation_J_per_m2": 1.2, "shortest_distance_across_A": 2.9, "contact_potential_eV": -1.5}, "standard_errors": {}, "definitions": {"work_of_separation_J_per_m2": "The energy to part the interface into two relaxed slabs, with the film still strained.", "shortest_distance_across_A": "The shortest distance between an atom of the substrate and one of the film.", "contact_potential_eV": "The film's work function less the substrate's, on the bare faces that join."}, "search": ["the learned potential PET-MAD, with D3's dispersion, relaxed 32 placings, and has a work of separation of 1.18 J/m² for this one", "PdSb₂ ends, before relaxing and in one cell of its face, in Sb₂, Pd₂ at 0.8 Å, Sb₂ at 1.6 Å", "TaN ends, before relaxing and in one cell of its face, in TaN, TaN at 2.2 Å"], "other_endings": [], "bonding": "shortest distance across 2.90 Å (Ta–Sb, the film's atom first); contacts within 1.17 times their covalent radii and 0.7 Å of both atoms' shortest: Ta–Sb 4.7 per nm² at 2.90–2.95 Å, Ta–Pd 1.2 per nm² at 3.51 Å", "structure": {"cell_A": [[6.495, 6.495, 0.0], [-6.495, 6.495, 0.0], [0.0, 0.0, 38.4]], "symbols": "Sb Sb Pd Pd Sb Sb Sb Sb Pd Pd Sb Sb Sb Sb Pd Pd Sb Sb Sb Sb Pd Pd Sb Sb Sb Sb Pd Pd Sb Sb Sb Sb Pd Pd Sb Sb Sb Sb Pd Pd Sb Sb Sb Sb Pd Pd Sb Sb Ta N Ta N Ta N Ta N Ta N Ta N Ta N Ta N Ta N Ta N Ta N Ta N Ta N Ta N Ta N Ta N Ta N Ta N Ta N Ta N Ta N Ta N Ta N Ta N Ta N Ta N Ta N Ta N Ta N Ta N Ta N Ta N Ta N Ta N Ta N Ta N Ta N Ta N Ta N Ta N Ta N Ta N Ta N Ta N Ta N Ta N Ta N Ta N Ta N Ta N Ta N Ta N Ta N Ta N", "substrate_atoms": 48, "positions_from_the_learned_potential_A": [[4.18, 4.78, 6.63], [-0.94, 8.03, 6.63], [-0.05, 3.81, 7.6], [-3.21, 7.06, 7.6], [2.4, 2.99, 8.0], [0.84, 6.24, 8.0], [4.14, 5.63, 9.7], [-0.89, 8.88, 9.71], [-6.47, 6.51, 10.55], [3.22, 3.26, 10.55], [-4.07, 7.32, 11.34], [0.82, 4.07, 11.34], [-2.41, 10.58, 12.96], [-0.85, 7.36, 12.96], [-0.01, 3.24, 13.76], [-3.24, 6.49, 13.82], [2.41, 2.42, 14.53], [0.82, 5.68, 14.48], [4.12, 5.75, 16.22], [-0.84, 9.08, 16.39], [0.03, 0.06, 16.95], [3.2, 3.42, 16.89], [-4.23, 7.65, 17.63], [0.72, 4.25, 17.6], [-2.31, 4.78, 6.63], [-0.94, 1.54, 6.63], [-0.05, 10.31, 7.6], [3.29, 7.06, 7.6], [2.4, 9.48, 8.0], [-5.66, 6.24, 8.0], [-2.36, 5.63, 9.7], [-0.89, 2.38, 9.71], [0.02, 6.51, 10.55], [3.22, 9.76, 10.55], [2.43, 7.32, 11.34], [0.82, 10.56, 11.34], [-2.42, 4.1, 12.96], [-0.84, 0.84, 12.94], [-0.02, 9.76, 13.82], [3.26, 6.5, 13.76], [2.42, 8.92, 14.51], [-5.67, 5.68, 14.53], [-2.47, 5.74, 16.36], [-0.85, 2.42, 16.19], [-0.05, 6.62, 16.81], [-3.22, 3.24, 16.9], [2.35, 7.33, 17.64], [1.07, 10.78, 17.68], [4.22, 6.41, 31.4], [2.05, 6.41, 31.77], [2.08, 6.43, 29.46], [4.24, 6.43, 29.2], [4.2, 6.41, 26.96], [2.03, 6.41, 27.21], [2.06, 6.49, 24.98], [4.23, 6.37, 24.66], [4.22, 6.37, 22.44], [2.06, 6.49, 22.73], [2.13, 6.47, 20.4], [4.27, 6.37, 20.19], [-0.11, 2.08, 31.4], [4.22, 8.58, 31.77], [4.24, 8.59, 29.46], [-0.09, 2.1, 29.2], [-0.13, 2.08, 26.96], [4.2, 8.57, 27.21], [4.23, 8.54, 24.98], [-0.1, 2.0, 24.66], [-0.09, 2.01, 22.42], [4.23, 8.53, 22.7], [4.24, 8.58, 20.45], [-0.09, 2.06, 20.18], [2.05, 4.24, 31.4], [-0.11, 4.25, 31.77], [-0.09, 4.26, 29.46], [2.08, 4.26, 29.2], [2.04, 4.24, 26.96], [-0.13, 4.24, 27.21], [-0.11, 4.17, 24.97], [2.05, 4.34, 24.69], [2.04, 4.32, 22.47], [-0.13, 4.17, 22.72], [-0.05, 4.21, 20.38], [2.11, 4.22, 20.27], [-0.11, 10.74, 31.4], [4.22, 4.25, 31.77], [4.24, 4.26, 29.46], [-0.09, 10.76, 29.2], [-0.13, 10.74, 26.96], [4.2, 4.24, 27.21], [-2.28, 10.7, 24.98], [-0.11, 10.66, 24.69], [-0.08, 10.67, 22.48], [-2.27, 10.7, 22.73], [-2.28, 10.7, 20.5], [-0.16, 10.72, 20.3], [-4.44, 6.41, 31.4], [6.38, 6.41, 31.77], [6.41, 6.43, 29.46], [-4.42, 6.43, 29.2], [-4.46, 6.41, 26.96], [6.36, 6.41, 27.21], [-0.09, 12.84, 24.98], [-4.43, 6.51, 24.68], [-4.43, 6.5, 22.47], [-0.1, 12.83, 22.71], [6.38, 6.42, 20.43], [-4.42, 6.31, 20.29], [-2.28, 8.57, 31.4], [2.05, 2.08, 31.77], [2.08, 2.1, 29.46], [-2.25, 8.59, 29.2], [-2.29, 8.57, 26.96], [2.03, 2.08, 27.21], [2.06, 2.16, 24.97], [-2.27, 8.53, 24.67], [-2.29, 8.54, 22.45], [2.05, 2.19, 22.74], [-4.37, 8.47, 20.38], [-2.22, 8.54, 20.2], [2.05, 8.57, 31.4], [-0.11, 8.58, 31.77], [-0.09, 8.59, 29.46], [2.08, 8.59, 29.2], [2.04, 8.57, 26.96], [-0.13, 8.57, 27.21], [-0.1, 8.5, 24.98], [2.07, 8.67, 24.69], [2.06, 8.64, 22.48], [-0.11, 8.49, 22.72], [-0.13, 8.52, 20.48], [2.05, 8.59, 20.3], [-2.28, 4.24, 31.4], [2.05, 10.74, 31.77], [2.08, 10.76, 29.46], [-2.25, 4.26, 29.2], [-2.29, 4.24, 26.96], [2.03, 10.74, 27.21], [2.06, 10.82, 24.98], [-2.27, 4.2, 24.66], [-2.28, 4.2, 22.43], [2.07, 10.84, 22.73], [2.03, 10.7, 20.42], [-2.25, 4.22, 20.18], [-0.11, 6.41, 31.4], [-2.28, 6.41, 31.77], [-2.25, 6.43, 29.46], [-0.09, 6.43, 29.2], [-0.13, 6.41, 26.96], [-2.3, 6.41, 27.21], [-2.27, 6.37, 24.98], [-0.1, 6.33, 24.67], [-0.08, 6.33, 22.45], [-2.26, 6.37, 22.71], [-2.24, 6.36, 20.46], [-0.08, 6.39, 20.21]], "relaxed_positions_A": [[4.18, 4.78, 6.63], [-0.94, 8.03, 6.63], [-0.05, 3.81, 7.6], [-3.21, 7.06, 7.6], [2.4, 2.99, 8.0], [0.84, 6.24, 8.0], [4.14, 5.63, 9.7], [-0.89, 8.88, 9.71], [-6.47, 6.51, 10.55], [3.22, 3.26, 10.55], [-4.07, 7.32, 11.34], [0.82, 4.07, 11.34], [-2.42, 10.54, 12.97], [-0.83, 7.32, 12.97], [-0.01, 3.21, 13.75], [-3.25, 6.48, 13.77], [2.42, 2.39, 14.54], [0.82, 5.62, 14.49], [4.1, 5.86, 16.27], [-0.8, 9.15, 16.36], [0.01, 0.17, 16.96], [3.24, 3.49, 16.86], [-4.25, 7.74, 17.61], [0.81, 4.37, 17.6], [-2.31, 4.78, 6.63], [-0.94, 1.54, 6.63], [-0.05, 10.31, 7.6], [3.29, 7.06, 7.6], [2.4, 9.48, 8.0], [-5.66, 6.24, 8.0], [-2.36, 5.63, 9.7], [-0.89, 2.38, 9.71], [0.02, 6.51, 10.55], [3.22, 9.76, 10.55], [2.43, 7.32, 11.34], [0.82, 10.56, 11.34], [-2.43, 4.06, 12.96], [-0.82, 0.79, 12.95], [-0.0, 9.74, 13.8], [3.26, 6.47, 13.77], [2.43, 8.89, 14.52], [-5.68, 5.65, 14.55], [-2.49, 5.82, 16.3], [-0.81, 2.54, 16.24], [-0.06, 6.68, 16.76], [-3.22, 3.34, 16.86], [2.3, 7.49, 17.64], [1.08, 10.89, 17.67], [3.97, 6.58, 31.47], [1.81, 6.58, 31.84], [1.83, 6.6, 29.54], [4.0, 6.6, 29.27], [3.96, 6.58, 27.03], [1.79, 6.58, 27.28], [2.14, 6.59, 25.06], [4.3, 6.58, 24.72], [4.23, 6.54, 22.46], [2.08, 6.56, 22.81], [2.17, 6.72, 20.43], [4.27, 6.6, 20.21], [-0.36, 2.25, 31.47], [3.98, 8.75, 31.84], [4.0, 8.76, 29.54], [-0.33, 2.27, 29.27], [-0.37, 2.25, 27.03], [3.96, 8.74, 27.28], [4.31, 8.75, 25.06], [-0.03, 2.25, 24.71], [-0.08, 2.28, 22.43], [4.26, 8.73, 22.73], [4.3, 8.83, 20.51], [-0.03, 2.27, 20.16], [1.81, 4.41, 31.47], [-0.35, 4.42, 31.84], [-0.33, 4.43, 29.54], [1.83, 4.43, 29.27], [1.8, 4.41, 27.03], [-0.37, 4.41, 27.28], [-0.04, 4.42, 25.06], [2.13, 4.41, 24.75], [2.02, 4.44, 22.48], [-0.13, 4.42, 22.81], [0.05, 4.4, 20.41], [2.16, 4.42, 20.3], [-0.36, 10.91, 31.47], [3.98, 4.42, 31.84], [4.0, 4.43, 29.54], [-0.33, 10.93, 29.27], [-0.37, 10.91, 27.03], [3.96, 4.41, 27.28], [-2.2, 10.92, 25.07], [-0.04, 10.92, 24.75], [-0.0, 10.92, 22.5], [-2.24, 10.92, 22.72], [-2.25, 10.88, 20.52], [-0.14, 10.93, 20.32], [-4.69, 6.58, 31.47], [6.14, 6.58, 31.84], [6.16, 6.6, 29.54], [-4.66, 6.6, 29.27], [-4.7, 6.58, 27.03], [6.12, 6.58, 27.28], [-0.03, 13.09, 25.07], [-4.37, 6.58, 24.72], [-4.41, 6.61, 22.47], [-0.08, 13.09, 22.72], [6.36, 6.65, 20.47], [-4.4, 6.51, 20.27], [-2.52, 8.74, 31.47], [1.81, 2.25, 31.84], [1.83, 2.27, 29.54], [-2.5, 8.76, 29.27], [-2.53, 8.74, 27.03], [1.79, 2.25, 27.28], [2.14, 2.24, 25.06], [-2.2, 8.75, 24.71], [-2.27, 8.8, 22.46], [2.08, 2.28, 22.77], [-4.32, 8.63, 20.42], [-2.21, 8.71, 20.19], [1.81, 8.74, 31.47], [-0.35, 8.75, 31.84], [-0.33, 8.76, 29.54], [1.83, 8.76, 29.27], [1.8, 8.74, 27.03], [-0.37, 8.74, 27.28], [-0.03, 8.74, 25.07], [2.13, 8.76, 24.75], [2.1, 8.69, 22.5], [-0.08, 8.74, 22.74], [-0.12, 8.71, 20.54], [2.08, 8.83, 20.32], [-2.52, 4.41, 31.47], [1.81, 10.91, 31.84], [1.83, 10.93, 29.54], [-2.5, 4.43, 29.27], [-2.53, 4.41, 27.03], [1.79, 10.91, 27.28], [2.14, 10.92, 25.07], [-2.2, 4.42, 24.73], [-2.28, 4.42, 22.46], [2.12, 10.9, 22.78], [2.0, 10.92, 20.43], [-2.21, 4.43, 20.21], [-0.36, 6.58, 31.47], [-2.52, 6.58, 31.84], [-2.5, 6.6, 29.54], [-0.33, 6.6, 29.27], [-0.37, 6.58, 27.03], [-2.54, 6.58, 27.28], [-2.19, 6.59, 25.07], [-0.03, 6.58, 24.73], [-0.09, 6.56, 22.46], [-2.25, 6.61, 22.73], [-2.17, 6.52, 20.54], [-0.02, 6.57, 20.21]], "largest_force_eV_per_A": 0.056}, "run_times": ["structure search with the learned potential PET-MAD and D3 (156 atoms): 308 s on 16 vCPUs (AMD EPYC).", "r²SCAN+rVV10 relaxation of a slab in our DFT code, 4 runs (48 to 156 atoms): 88 to 1,341 s each on 16 vCPUs (AMD EPYC).", "r²SCAN+rVV10 single point of a slab in our DFT code, 3 runs (48 to 156 atoms): 63 to 364 s each on 16 vCPUs (AMD EPYC, Intel Xeon)."]}